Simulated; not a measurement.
{"formula": "BaPtGe3", "space_group": "I4mm", "property": "surface energy and work function", "of": {"face": "(1 0 1)", "terminations": ["half a plane of Ba, with Ge at 1.03 Å and Pt at 1.47 Å beneath it as cut", "half a plane of Ba, with Ge at 1.07 Å and Ge at 1.68 Å beneath it as cut"]}, "method": {"name": "r²SCAN on a slab", "program": "dft", "known_error": "In our r²SCAN tests, work functions were 0.2 eV too low on average and up to 0.7 (37 faces of 16 crystals), and five elements' mean surface energies within 21% of measurement; compounds' are untested."}, "notes": ["The surface stress is rough: in our test on one face of a metal, it went from 0.8 to 1.9 N/m with the mesh and the thickness.", "The cut leaves half of one plane on each side, and a face that ends in a whole plane can have very different values.", "The cut breaks 23.2 Ba–Ge (3.40 to 3.48 Å), 9.7 Ba–Pt (3.59 to 3.61 Å), 3.9 Ge–Ge (2.74 Å) and 3.9 Pt–Ge (2.54 Å) bonds per nm², for the two new faces together.", "The slab's two sides differ, so its energy and stress are their means, and any pair of numbers is in the order of the terminations.", "The slab is bare and stoichiometric. A learned potential (PET-OMat) chose its cut and starting positions, from which r²SCAN relaxed it, with its middle held. A reconstruction may have been missed, and no other thickness was tried.", "The values leave out spin–orbit coupling."], "structure": {"cell": {"a": 4.588, "c": 10.292}, "sites": [["Ba", "2a", 0, 0, 0], ["Pt", "2a", 0, 0, 0.3507], ["Ge", "2a", 0, 0, 0.5993], ["Ge", "4b", 0, 0.5, 0.2453]], "relaxed_in": "r²SCAN", "starting_structure": "a measured one from the Crystallography Open Database", "slab": {"atoms": 40, "thickness_A": 16.8, "surface_cell": {"a": 6.08, "b": 8.89, "gamma": 107.2}}}, "values": {"mean_surface_energy_J_per_m2": 0.86, "work_function_eV": [2.61, 2.5], "mean_tensile_surface_stress_averaged_over_directions_N_per_m": 1.7, "outer_atoms_move_out_from_slab_middle_A": [{"Ba": -0.11}, {"Ba": -0.15}]}, "ground_state": {"method": "r²SCAN", "program": "dft", "energy_above_hull_meV_per_atom": 0, "magnetic_order": "none"}, "notes_on_the_results": {"notes": ["Another cut of this face gives 0.92 J/m², as the mean of its two sides."]}, "run_times": {"this_property": ["The learned potential PET-OMat, first guess at the structure, which DFT may not use (5 atoms): 11 s on 4 vCPUs (AMD EPYC).", "The learned potential PET-OMat, screening and relaxations of candidate slabs, 3 runs (at most 112 atoms): from 27 s (1 face) to 2.1 min (12 faces) on 16 vCPUs (AMD EPYC), summing to 3.0 min.", "r²SCAN relaxation in a fixed cell, 5 runs (cell with vacuum): from 15 s (15 atoms, 64 k-points, 4 steps) to 2.3 min (40 atoms, 30 k-points, 5 steps) on 16 vCPUs (AMD EPYC), summing to 5.3 min.", "r²SCAN single point, 7 runs: from 34 s (5 atoms, 2,088 k-points) to 2.5 min (40 atoms, 63 k-points, cell with vacuum) on 16 vCPUs (AMD EPYC), summing to 7.8 min.", "r²SCAN single point, 3 runs: from 57 s (15 atoms, 144 k-points, cell with vacuum) to 99 s (5 atoms, 2,304 k-points) on 4 vCPUs (AMD EPYC), summing to 3.9 min.", "Together these used 4.6 vCPU-hours.", "These runs were for 5 cuts of its faces together."]}}